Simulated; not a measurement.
{"formula": "ScMnPt2", "space_group": "Pmmm", "property": "magnetic ground state among collinear orders", "method": {"name": "r²SCAN", "program": "dft", "known_error": "On metals of V to Ni other than oxides and halides in our tests, it told rightly whether a magnet has a net moment or is an antiferromagnet in 82 of 96, made strong magnets' net moments 14% too large on average, and gave moments to 13 of 22 that have no magnetic order. Its competing phases and elements may have used any of our builds. Put on one zero, their energies agreed within 0.13 meV per atom in nine of ten, but about one magnetic run in fifty ended in another state."}, "notes": ["The moments are spins alone, and a site's is that within a sphere whose radius is about 0.4 of its atom's shortest bond.", "The values with spin–orbit coupling rest on a further run, with no atom moved and the spins started along c. All the others leave it out.", "Plain r²SCAN's moments in the antiferromagnetic metals that we tested were about right where the measured ones are large, but 1 to 2 μB too high where those are about 2 μB or less. Plain r²SCAN also gives moments, small or large, to many metals that have no magnetic order."], "caution": "Some of these results are doubtful; see the notes after them.", "values": {"magnetic_order": "antiferromagnetic", "kind_of_order_is_decided_in_this_method": true, "net_moment_μB_per_formula_unit": 0.0, "site_moments_μB": {"Sc": [0.08, -0.08], "Mn": [4.18, -4.18]}, "with_spin_orbit": {"sizes_of_spin_moments_μB": {"Mn": 4.16}}, "without_it_on_the_same_k_points": {"sizes_of_spin_moments_μB": {"Mn": 4.17}}, "list_of_orders": [{"order": "spins opposed in none of the Mn–Mn pairs at 3.33 Å and half at 5.88 Å", "energy_meV_per_magnetic_atom": -1.2}, {"order": "spins opposed in none of the Mn–Mn pairs at 3.33 Å and all at 5.88 Å", "energy_meV_per_magnetic_atom": -0.7}, {"order": "parallel spins", "energy_meV_per_magnetic_atom": 0}, {"order": "the ground state's order (spins opposed in half of the Mn–Mn pairs at 3.33 Å and none at 5.88 Å)", "energy_meV_per_magnetic_atom": 4.8}, {"order": "spins opposed in all of the Mn–Mn pairs at 3.33 Å and none at 5.88 Å", "energy_meV_per_magnetic_atom": 99}]}, "structure": {"cell": {"a": 3.211, "b": 3.455, "c": 5.87}, "sites": [["Sc", "1a", 0, 0, 0], ["Mn", "1c", 0, 0, 0.5], ["Pt", "2t", 0.5, 0.5, 0.2594]], "relaxed_in": "r²SCAN", "starting_structure": "a calculated one from the Alexandria database"}, "ground_state": {"method": "r²SCAN", "program": "dft", "energy_above_hull_meV_per_atom": 26}, "notes_on_the_results": {"notes": ["By their coarse meshes of k-points, the list's energies can be several meV off.", "The crystal's relaxation began in space group P4/mmm with 4 atoms in the primitive cell, and didn't keep that symmetry.", "The crystal lies 26 meV per atom above another structure of this formula, one from OQMD in space group P4/mmm.", "Spins are opposed in all of the Mn–Mn pairs at 3.21 Å and in none at 3.45 Å. The spins form alternating (100) layers, 3.2 Å apart.", "This is the lowest state found from ten collinear starts. The list's distances and energies, per Mn, are from rougher runs with fewer k-points, on the structure relaxed from parallel spins. With the two compared states relaxed and with the full k-points, this state lies 6.7 meV per Mn below parallel spins. The order that is lowest in the list ends 6.4 meV per Mn above this one. The list leaves out further states, from +10.5 up.", "This order ends lower than in the list, after a relaxation that strains the crystal by up to 3.8%."]}}